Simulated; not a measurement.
{"material": "Cd(0001) on Al₂O₃(0001) (corundum structure)", "family": "metal films on oxides and halides", "design": {"metal": "Cd(0001)", "substrate": "Al2O3(0001)"}, "interface": "Cd(0001) on Al₂O₃(0001) (corundum structure)", "metal_structure": "hcp", "model": "A clean film on a clean face, at 0 K. It is strained to a common cell with at least six of its atoms to a layer, and never to a smaller one or a multiple of that, even where the two lattices match, so it usually meets the face at many different sites. The work of adhesion is the work to part them, or twice the metal's surface energy if that is less. The contact angle follows from it by the Young–Dupré equation.", "method": "r²SCAN+rVV10 with PAW at 450 eV, in the DFT code. The learned potential PET-MAD searched for the face's reconstruction and the film's placing, and DFT relaxed the lowest that it found, with the ceramic's lower half held and the film's outer layers rigid. There is no dipole correction. The metal's surface energy is for the film's own strain, by r²SCAN+rVV10, with its own PAW datasets and a smooth cutoff centred on 390 eV. The crystal was strained in the plane as the film is, and its planes' spacing was relaxed. A slab of eight such planes, with one cell in the plane and so no room to reconstruct, was relaxed, and counted from that crystal. With no strain that method gives 0.46 J/m², against 0.46 at 450 eV in the DFT code. Each material's crystal, the ceramic's surface energy and an insulator's band edges were calculated once beforehand, and aren't among this design's timed runs. The crystals and edges are from the DFT code, and a surface energy whose method isn't given above is from the DFT code.", "check_against_measurements": {"summary": "The work of adhesion was compared with published wetting, mostly read at second hand (Harding 1970, Ogino 1973, Li 1992, Gladkikh 2015, and others). Nearly all is of liquid drops, whose works were divided by 0.78, the median ratio of the liquids' measured tensions to the calculated surface energies. On 46 pairs, changes were 0.73 J/m² off, against 0.84 for predicting none, but changes of substrate alone were no better than predicting none, and Fe, Co and Ni on silica came out about 1 J/m² too low. So the least change is supported only for a change of metal. A single contact angle, fitted to all pairs, does better, at 0.60. Pairs that reacted in the laboratory were left out, though some are allowed here, such as Ti on MgO. The angle was not scored, and the height and the barrier are unchecked. Three pairs that were found later, on Y₂O₃ and BaTiO₃, were missed by 0.4 to 0.6 J/m², and leave those figures nearly as they are. Only 16 of the listed crystals were compared, so the rest are unchecked, as are films of Sb, Bi and compounds.", "properties": {"work of adhesion": {"bar": "missed, with an error in a change of 0.73 J/m² where at most 0.45 was allowed, and 73% of signs right where 80% were needed", "least_change_taken_as_resolved": "0.8 J/m²"}}, "failed": {"a work of adhesion's change between two substrates": "an error in a change of 0.68 J/m², against a bar of 0.45 and 0.60 for predicting no change"}}, "caution": "Some of these results are doubtful; see the notes after them.", "work_of_adhesion_J_per_m2": 0.81, "work_to_part_J_per_m2": 0.81, "work_to_part_before_sides_relax_J_per_m2": 1.68, "work_to_part_by_PET_MAD_J_per_m2": 0.45, "given_back_as_sides_relax_J_per_m2": {"film": 0.42, "ceramic": 0.45}, "contact_angle_degrees": 58, "metal_surface_energy_J_per_m2": 0.53, "ceramic_surface_energy_mean_of_both_faces_J_per_m2": 2.13, "first_layer_above_highest_ceramic_atom_angstrom": 2.28, "first_layer_to_nearest_ceramic_atom": {"Cd–Al": {"least_angstrom": 2.79, "mean_angstrom": 3.12, "film_atoms": 7, "film_atoms_near_the_least": 3, "near_means_within_angstrom": 0.35}, "Cd–O": {"least_angstrom": 2.54, "mean_angstrom": 3.19, "film_atoms": 7, "film_atoms_near_the_least": 3, "near_means_within_angstrom": 0.35}}, "in_the_top_angstrom_of_a_cell_of_the_bare_face": "1 Al and 3 O", "area_angstrom2": 58.7, "film_principal_strains": [0.0479, 0.0479], "angle_as_laid_between_film_shortest_in_plane_bond_and_face_shortest_repeat_degrees": 10.9, "k_mesh": [4, 4, 1], "electron_barrier_with_HSE06_edges_eV": 4.72, "ceramic_HSE06_gap_on_its_mesh_eV": 8.16, "barrier_range_over_the_middle_atoms_eV": 0.17, "barrier_definition": "The bulk's HSE06 conduction edge, lined up on the electrostatic potential at the slab's middle atoms, less the slab's r²SCAN+rVV10 Fermi level. The range is the span of those atoms' line-ups. That span is between single sites of a thin, relaxed slab, and isn't the mean's error. In 173 test designs the innermost atoms alone moved the mean by at most about 0.25 eV.", "bulk_HSE06_and_r2SCAN_edges_seconds_on_16_CPUs": 27, "structure_relaxed_by_PET_MAD": {"cell_angstrom": [[-7.128, -4.115, 0.0], [0.0, -8.231, 0.0], [0.0, 0.0, 28.814]], "elements": ["Al", "Al", "Al", "O", "O", "O", "O", "O", "O", "O", "O", "O", "Al", "Al", "Al", "Al", "Al", "Al", "O", "O", "O", "O", "O", "O", "O", "O", "O", "Al", "Al", "Al", "Al", "Al", "Al", "O", "O", "O", "O", "O", "O", "O", "O", "O", "Al", "Al", "Al", "Al", "Al", "Al", "O", "O", "O", "O", "O", "O", "O", "O", "O", "Al", "Al", "Al", "Cd", "Cd", "Cd", "Cd", "Cd", "Cd", "Cd", "Cd", "Cd", "Cd", "Cd", "Cd", "Cd", "Cd", "Cd", "Cd", "Cd", "Cd", "Cd", "Cd", "Cd", "Cd", "Cd", "Cd", "Cd", "Cd", "Cd", "Cd"], "positions_angstrom": [[-4.754, -5.49, 5.5], [-2.378, -1.374, 5.5], [-0.002, -5.49, 5.5], [-0.876, -6.924, 5.658], [-5.628, -6.924, 5.658], [-3.252, -2.809, 5.658], [-3.074, -5.529, 5.659], [-0.698, -1.413, 5.659], [-5.45, -9.644, 5.659], [-3.183, -8.13, 5.658], [-0.807, -4.015, 5.658], [-5.559, -4.015, 5.658], [-4.754, -8.233, 6.536], [-2.378, -4.117, 6.536], [-0.002, -0.002, 6.536], [-2.378, -6.861, 6.803], [-0.002, -2.745, 6.803], [-4.754, -2.745, 6.803], [-1.479, -8.235, 7.804], [-6.231, -8.235, 7.804], [-3.855, -4.12, 7.804], [-6.387, -5.394, 7.804], [-4.011, -9.51, 7.804], [-1.635, -5.394, 7.804], [-4.017, -6.95, 7.804], [-1.641, -2.835, 7.804], [-6.394, -11.066, 7.804], [-4.752, -5.487, 8.661], [-2.376, -1.372, 8.661], [0.0, -5.487, 8.661], [-4.752, -8.232, 9.141], [-2.376, -4.114, 9.141], [-0.002, -0.001, 9.141], [-3.281, -5.488, 9.986], [-0.908, -1.374, 9.996], [-5.659, -9.606, 9.996], [-5.487, -4.213, 9.987], [-3.109, -8.33, 9.996], [-0.733, -4.213, 9.996], [-5.489, -6.762, 9.987], [-3.112, -2.642, 9.996], [-0.738, -6.759, 9.997], [-2.377, -6.855, 10.927], [0.002, -2.744, 10.93], [-4.755, -2.745, 10.929], [-4.753, -5.487, 11.25], [-2.377, -1.372, 11.266], [-0.001, -5.487, 11.267], [-3.865, -6.805, 12.131], [-1.496, -2.7, 12.156], [-6.258, -10.939, 12.154], [-1.666, -8.175, 12.156], [-6.407, -8.179, 12.15], [-4.055, -4.059, 12.13], [-1.595, -5.573, 12.151], [-6.337, -5.595, 12.131], [-3.969, -9.7, 12.154], [-4.736, -8.216, 12.628], [-2.398, -4.105, 12.628], [0.002, -0.023, 12.631], [-7.114, -12.619, 15.508], [-7.13, -15.151, 14.227], [-7.141, -17.829, 15.603], [-9.769, -16.359, 15.508], [-9.459, -19.181, 14.209], [-11.656, -20.426, 15.507], [-11.932, -15.059, 14.218], [-7.572, -19.615, 18.069], [-9.513, -13.712, 17.42], [-8.467, -16.555, 18.068], [-11.625, -16.085, 17.813], [-10.501, -18.938, 17.812], [-6.405, -14.368, 17.81], [-12.506, -21.442, 18.067], [-6.113, -12.542, 20.528], [-8.15, -14.894, 20.528], [-7.131, -17.834, 20.528], [-10.186, -17.246, 20.528], [-9.168, -20.185, 20.528], [-12.223, -19.597, 20.528], [-11.205, -14.306, 20.528], [-7.471, -19.597, 23.314], [-9.507, -13.718, 23.314], [-8.489, -16.658, 23.314], [-11.544, -16.07, 23.314], [-10.526, -19.009, 23.314], [-6.452, -14.306, 23.314], [-12.562, -21.361, 23.314]]}, "structure_relaxed_by_DFT": {"cell_angstrom": [[-7.128, -4.115, 0.0], [0.0, -8.231, 0.0], [0.0, 0.0, 28.814]], "elements": ["Al", "Al", "Al", "O", "O", "O", "O", "O", "O", "O", "O", "O", "Al", "Al", "Al", "Al", "Al", "Al", "O", "O", "O", "O", "O", "O", "O", "O", "O", "Al", "Al", "Al", "Al", "Al", "Al", "O", "O", "O", "O", "O", "O", "O", "O", "O", "Al", "Al", "Al", "Al", "Al", "Al", "O", "O", "O", "O", "O", "O", "O", "O", "O", "Al", "Al", "Al", "Cd", "Cd", "Cd", "Cd", "Cd", "Cd", "Cd", "Cd", "Cd", "Cd", "Cd", "Cd", "Cd", "Cd", "Cd", "Cd", "Cd", "Cd", "Cd", "Cd", "Cd", "Cd", "Cd", "Cd", "Cd", "Cd", "Cd", "Cd"], "positions_angstrom": [[-4.754, -5.49, 5.5], [-2.378, -1.374, 5.5], [-0.002, -5.49, 5.5], [-0.876, -6.924, 5.658], [-5.628, -6.924, 5.658], [-3.252, -2.809, 5.658], [-3.074, -5.529, 5.659], [-0.698, -1.413, 5.659], [-5.45, -9.644, 5.659], [-3.183, -8.13, 5.658], [-0.807, -4.015, 5.658], [-5.559, -4.015, 5.658], [-4.754, -8.233, 6.536], [-2.378, -4.117, 6.536], [-0.002, -0.002, 6.536], [-2.378, -6.861, 6.803], [-0.002, -2.745, 6.803], [-4.754, -2.745, 6.803], [-1.479, -8.235, 7.804], [-6.231, -8.235, 7.804], [-3.855, -4.12, 7.804], [-6.387, -5.394, 7.804], [-4.011, -9.51, 7.804], [-1.635, -5.394, 7.804], [-4.017, -6.95, 7.804], [-1.641, -2.835, 7.804], [-6.394, -11.066, 7.804], [-4.752, -5.487, 8.661], [-2.376, -1.372, 8.661], [0.0, -5.487, 8.661], [-4.75, -8.231, 9.137], [-2.375, -4.113, 9.137], [-0.001, -0.0, 9.137], [-3.28, -5.489, 9.977], [-0.909, -1.374, 9.99], [-5.658, -9.605, 9.992], [-5.484, -4.211, 9.976], [-3.106, -8.331, 9.991], [-0.73, -4.213, 9.991], [-5.488, -6.759, 9.976], [-3.11, -2.639, 9.99], [-0.735, -6.757, 9.992], [-2.374, -6.854, 10.928], [0.006, -2.743, 10.927], [-4.753, -2.745, 10.926], [-4.75, -5.485, 11.242], [-2.373, -1.37, 11.267], [0.003, -5.486, 11.267], [-3.869, -6.808, 12.115], [-1.495, -2.703, 12.154], [-6.253, -10.942, 12.148], [-1.658, -8.173, 12.155], [-6.4, -8.176, 12.148], [-4.042, -4.06, 12.115], [-1.593, -5.571, 12.145], [-6.338, -5.586, 12.113], [-3.968, -9.695, 12.155], [-4.732, -8.212, 12.658], [-2.394, -4.108, 12.657], [0.007, -0.021, 12.66], [-7.087, -12.56, 15.444], [-7.13, -15.116, 14.216], [-7.119, -17.835, 15.597], [-9.696, -16.378, 15.444], [-9.482, -19.183, 14.222], [-11.705, -20.453, 15.442], [-11.898, -15.072, 14.204], [-7.534, -19.63, 18.008], [-9.503, -13.721, 17.338], [-8.466, -16.598, 18.003], [-11.61, -16.058, 17.681], [-10.488, -18.949, 17.684], [-6.422, -14.362, 17.693], [-12.496, -21.382, 18.011], [-6.12, -12.54, 20.399], [-8.157, -14.892, 20.399], [-7.138, -17.831, 20.399], [-10.193, -17.243, 20.399], [-9.175, -20.183, 20.399], [-12.23, -19.595, 20.399], [-11.212, -14.304, 20.399], [-7.478, -19.595, 23.185], [-9.514, -13.716, 23.185], [-8.496, -16.655, 23.185], [-11.551, -16.067, 23.185], [-10.533, -19.007, 23.185], [-6.459, -14.304, 23.185], [-12.569, -21.359, 23.185]]}, "notes_on_the_results": {"warnings": ["The first layer's atoms have moved sideways against one another by 0.9 Å in rms, so that layer has turned or rearranged under the rest of the film, and the results are for that structure. In PET-MAD this placing takes 0.45 J/m² to part, against a median of 0.45 for all 16.", "The ceramic's top, from which the height is taken, is at its highest Al, and 0.38 Å above the bare face's. Of the atoms in its outer 1 Å, 3 of 3 Al have risen by 0.38 Å. The rest have kept their heights within 0.1 Å.", "To fit the cell, the film's area is enlarged by over 5%. The metal's surface energy is that strained film's. The comparison with measurements used unstrained ones, so it doesn't test this one.", "The work to part, the contact angle and any cap on the work of adhesion are the strained film's too. A thick film or a drop would shed the strain, and its values would need a less strained cell."]}, "run_times": ["search of a film's placings with PET-MAD (88 atoms): 107 s on 16 vCPUs (AMD EPYC).", "r²SCAN+rVV10 relaxation of a slab, 5 runs (28 to 88 atoms): 78 to 984 s each on 16 vCPUs (AMD EPYC, Intel Xeon).", "r²SCAN+rVV10 levels of a slab (88 atoms): 149 s on 16 vCPUs (AMD EPYC).", "r²SCAN+rVV10 relaxation of a metal's crystal and slab, 2 runs (2 atoms): 25 to 36 s each on 16 vCPUs (Intel Xeon)."]}